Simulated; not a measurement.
{"formula": "Na2Mo3Te3O16", "space_group": "C2", "property": "spin–orbit splittings at the band edges", "method": {"name": "r²SCAN with spin–orbit coupling", "program": "dft", "known_error": "In our tests on 11 semiconductors with no atom heavier than tellurium, r²SCAN's split-off energies were typically 5% under the measured ones (in Carrier and Wei, arXiv:cond-mat/0403409), while its gaps are usually too narrow, and its spin splittings have had only one test against measurement (Sakano et al., arXiv:1205.3005)."}, "notes": ["The bands, and so the gap, were made self-consistent with spin–orbit coupling, with no atom moved.", "Coordinates of k are in the reciprocal axes of the conventional cell.", "The remaining notes are on the crystal's structure and ground state.", "The gap in r²SCAN is typically 20 to 30% too narrow, by our tests."], "structure": {"cell": {"a": 10.382, "b": 11.29, "c": 7.301, "beta": 127.9}, "sites": [["Na", "2a", 0, 0, 0], ["Na", "2b", 0, 0.3991, 0.5], ["Mo", "2a", 0, 0.4961, 0], ["Mo", "4c", 0.227, 0.6572, 0.4795], ["Te", "2b", 0, 0.9078, 0.5], ["Te", "4c", 0.2194, 0.7454, 1.0005], ["O", "4c", 0.0274, 0.6504, 0.8388], ["O", "4c", 0.0529, 0.4028, 0.8673], ["O", "4c", 0.0629, 0.1595, 0.3244], ["O", "4c", 0.0977, 0.8863, 0.8427], ["O", "4c", 0.1622, 0.794, 0.5693], ["O", "4c", 0.1871, 0.5541, 0.6126], ["O", "4c", 0.2153, 0.5432, 0.2643], ["O", "4c", 0.2416, 0.7848, 0.2656]], "relaxed_in": "r²SCAN", "starting_structure": "a measured one from the Crystallography Open Database"}, "values": {"r²SCAN_gap_without_the_coupling_eV": 2.8, "r²SCAN_gap_with_the_coupling_eV": 2.76, "valence_top_at": "zone-boundary point k = (0, 0, 0.5)", "conduction_bottom_at": "near k = (0.46, 0.04, −0.04)", "valence_spin_splitting_meV": 0, "valence_spin_splitting_coefficient_α_eV_Å": "under 0.05", "conduction_spin_splitting_meV": 66}, "measured": ["Measured: band gap 2.95 eV."], "ground_state": {"method": "r²SCAN", "program": "dft", "energy_above_hull_meV_per_atom": 9, "magnetic_order": "none"}, "notes_on_the_results": {"notes": ["Without the coupling, neither edge is a threefold level that lies clear of the other bands, so no split-off energy is given.", "Spins at the valence edge: the band's two branches lie within 1 meV of each other. Near the zone-boundary point k = (0, 0, 0.5) they have no splitting that is linear in k, or one with a coefficient under 0.05 eV Å. The fit gives about 0.049, which is too small to be resolved here.", "Spins at the conduction edge: the band's two branches lie 66 meV apart, with their spins roughly along [0 0 1]. The edge is a valley away from the k-points at which time reversal makes them meet, so it has no linear coefficient. Of such points the band comes nearest to the edge at the zone-boundary point k = (0.5, 0.5, 0), 42 meV higher, near which its branches part by 2αk, with α of 0.21 eV Å roughly along [1 2 1], 0.09 roughly along [3 −1 3], and next to nothing at right angles to both."]}, "run_times": {"this_property": ["r²SCAN+SOC single point with band energies (24 atoms, 32 k-points, with a search for the band edges over many further k-points): 2.1 min on 16 vCPUs (AMD EPYC)."]}}